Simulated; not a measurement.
{"formula": "BaSrMn2O5", "space_group": "P4/mmm", "property": "magnetic ground state among collinear orders", "method": {"name": "r²SCAN+U (U = 1.7 eV on Mn)", "program": "dft", "known_error": "On oxides and halides with a U in our tests, it told rightly whether a magnet has a net moment or is an antiferromagnet in 158 of 184, missed measured ordered moments by 0.3 μB on average, and gave an order to 10 of 11 that really have none. Its competing phases and elements may have used any of our builds. Put on one zero, their energies agreed within 0.13 meV per atom in nine of ten, but about one magnetic run in fifty ended in another state."}, "notes": ["The moments are spins alone, and a site's is that within a sphere whose radius is about 0.4 of its atom's shortest bond.", "In our tests on oxides, the gap in r²SCAN with a U missed measured ones by 0.5 eV on average, and was about as often too wide as too narrow."], "caution": "Some of these results are doubtful; see the notes after them.", "values": {"magnetic_order": "antiferromagnetic", "kind_of_order_is_decided_in_this_method": true, "net_moment_μB_per_formula_unit": 0.0, "site_moments_μB": {"Mn": [3.18, -3.18]}, "list_of_orders": [{"order": "spins opposed in all of the other Mn–Mn pairs at 3.90 Å, none of the bridged Mn–Mn pairs at 3.91 Å and all of the Mn–Mn pairs at 3.98 Å", "energy_meV_per_magnetic_atom": -30}, {"order": "spins opposed in all of the other Mn–Mn pairs at 3.90 Å, half of the bridged Mn–Mn pairs at 3.91 Å and all of the Mn–Mn pairs at 3.98 Å", "energy_meV_per_magnetic_atom": -30}, {"order": "the ground state's order (spins opposed in all of the other Mn–Mn pairs at 3.90 Å, all of the bridged Mn–Mn pairs at 3.91 Å and all of the Mn–Mn pairs at 3.98 Å)", "energy_meV_per_magnetic_atom": -28}, {"order": "parallel spins", "energy_meV_per_magnetic_atom": 0}]}, "structure": {"cell": {"a": 3.866, "c": 7.925}, "sites": [["Ba", "1a", 0, 0, 0], ["Sr", "1b", 0, 0, 0.5], ["Mn", "2h", 0.5, 0.5, 0.2542], ["O", "1c", 0.5, 0.5, 0], ["O", "4i", 0, 0.5, 0.2871]], "relaxed_in": "r²SCAN+U (U = 1.7 eV on Mn)", "starting_structure": "a calculated one from the Alexandria database"}, "ground_state": {"method": "r²SCAN+U", "program": "dft", "energy_above_hull_meV_per_atom": 29}, "notes_on_the_results": {"notes": ["By their coarse meshes of k-points, the list's energies can be several meV off.", "Spins are opposed in all of the Mn–Mn pairs at 3.87 Å and in all at 3.90 Å. The spins form alternating (112) layers, 2.3 Å apart. The pairs that O bridges at over 140° are Mn–O–Mn at 3.87 Å (165°) and 4.03 Å (180°), all opposed.", "This is the lowest state found from 12 collinear starts. The list's distances and energies, per Mn, are from rougher runs with fewer k-points, on the structure relaxed from parallel spins. With the two compared states relaxed and with the full k-points, this state lies 50 meV per Mn below parallel spins. The order that is lowest in the list has no final run to set against this one, so the pattern of the opposed spins is in doubt. The list leaves out further states, from −16.8 up. In the list, the state at 0 is a metal.", "The electrons with a U may settle in several states, and this is the lowest that a search found in this cell."]}}